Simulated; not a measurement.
{"molecule": "CoCl3", "what": "The cross section and rate for the ionisation of cobalt trichloride by electrons, with its polarisability, in the gas", "formula": "Cl3Co", "about": "Each species is calculated as one molecule in vacuum, in its lowest form found. Molecules are chosen to fill series, and some have never been made.", "series": ["The ions of MCl3, in the gas", "The ions of CoCl2X, in the gas", "The ions of CoX3, in the gas", "The ions of CoH₃₋ₙClₙ, in the gas", "The ions of CoF₃₋ₙClₙ, in the gas", "The ions of CoClₙ, in the gas", "The ions of CoCl₃₋ₙBrₙ, in the gas"], "method": {"structure": "The lowest form found of the neutral, a quintet, from starts that the learned potential OrbMol-v2 proposed. It was relaxed in ωB97X-D3(BJ), in PySCF.", "cross_section": "The binary-encounter-Bethe (BEB) model of Kim and Rudd (Phys. Rev. A 50, 3954), a formula with no fitted constant, on the binding and kinetic energies of Hartree–Fock orbitals from PySCF 2.15.1. Those are in def2-TZVP. The level with the largest share (82%) of the orbital that ωB97X-D3(BJ)'s ion lacks is moved to ωB97M-V's vertical ionisation energy, as is any that lies above that, and the others keep Hartree–Fock's energies, which are often too deep. The rates depend strongly on those levels, so they're rougher than the peak. It's the total over all the ions that a collision gives, but leaves out excitation followed by autoionisation. Orbitals of like energies are listed together. Atoms beyond Ne have that basis uncontracted, and SBKJC core potentials, after Huo and Kim (Chem. Phys. Lett. 319, 576). Ionisation from those cores is left out.", "on_G₀W₀'s_levels": "The same sum, on ωB97X-D3(BJ)'s orbitals in that basis, with their binding energies from PySCF's G₀W₀ (density-fitted, by analytic continuation), and with no level moved. Each estimates a band of the photoelectron spectrum, without spin–orbit coupling, though beyond about 20 eV a real band often breaks up into satellites. Levels that DFT puts deeper than 40 eV only keep DFT's energies, and are marked so. A level's make-up is Löwdin's, in the free atoms' orbitals. Each spin has levels of its own, which only roughly stand for the ion's multiplets.", "dipole_and_polarisability": "ωB97M-V without its VV10 term, in PySCF, with all electrons in x2c-TZVPPall and diffuse functions. The polarisability is the electronic part alone, from the dipole in small static fields."}, "checks_against_measurements": ["On 1 measured peak cross section of a transition metal's compound, BEB on Hartree–Fock's levels is off by 0.30 Å² (2.0%), but that is too few to judge. BEB on G₀W₀'s levels is off by 9.7%.", "The rates, and the cross sections away from the peak, aren't checked.", "On 23 measured first photoelectron bands of transition metals' compounds (mostly closed shells), G₀W₀ is off by a mean of 0.25 eV (2.6%) and at most 0.7 eV, which passes the limit of 5% that was set beforehand. Their deeper levels aren't checked.", "On 16 measured polarisabilities (of hydrides, halides, three metallocenes and OsO4), ωB97M-V is off by a mean of 0.31 Å³ (3.6%), which passes the limit of 6% that was set beforehand, as do its trends. It had no case like this one, so this counts as unchecked."], "vertical_ionisation_energy_eV": {"ωB97M-V": 11.4, "PBE0-D3(BJ)": 11.08, "r²SCAN-D4": 10.67, "B2GP-PLYP-D3(BJ)": 11.5, "CCSD(T)": 11.28}, "Hartree–Fock_orbitals_[binding_eV,kinetic_eV,electrons]": [[12.3, 24.0, 1], [13.1, 33.9, 2], [13.2, 25.9, 5], [13.5, 21.4, 1], [13.7, 24.7, 2], [13.9, 21.8, 1], [14.7, 24.9, 2], [14.8, 39.2, 2], [15.5, 31.1, 1], [16.4, 26.3, 1], [21.5, 208.4, 1, "moved to the ionisation energy"], [25.6, 223.5, 1], [27.4, 194.0, 2], [27.4, 237.7, 2], [29.8, 16.8, 3], [30.7, 22.7, 1], [30.7, 56.2, 2], [82.9, 114.8, 3], [96.1, 118.6, 3], [127.5, 60.6, 1], [138.6, 61.9, 1]], "BEB_cross_section_Å²": {"12 eV": 0.00677, "15 eV": 0.846, "20 eV": 3.68, "30 eV": 7.39, "50 eV": 10.6, "70 eV": 11.3, "100 eV": 11.0, "200 eV": 8.91, "500 eV": 5.37, "1000 eV": 3.31}, "its_peak": {"eV": 76, "Å²": 11.3}, "BEB_rate_coefficient_for_Maxwellian_electrons_m³_per_s": {"kT = 2 eV": {"value": 1.2e-16, "with_the_methods'_highest_and_lowest_ionisation_energies": [1.2e-16, 1.2e-16]}, "kT = 3 eV": {"value": 1.4e-15, "with_the_methods'_highest_and_lowest_ionisation_energies": [1.4e-15, 1.4e-15]}, "kT = 5 eV": {"value": 1.2e-14, "with_the_methods'_highest_and_lowest_ionisation_energies": [1.2e-14, 1.2e-14]}, "kT = 10 eV": {"value": 7.2e-14, "with_the_methods'_highest_and_lowest_ionisation_energies": [7.2e-14, 7.2e-14]}}, "on_G₀W₀'s_levels": {"G₀W₀_levels_[binding_eV,kinetic_eV,electrons,make-up]": [[11.5, 24.4, 1, "100% Cl 3p"], [11.7, 58.8, 2, "90% Cl 3p"], [12.3, 24.8, 1, "100% Cl 3p"], [12.3, 39.1, 4, "90% Cl 3p"], [12.4, 21.8, 1, "98% Cl 3p"], [12.5, 111.8, 1, "43% Co 3d, 41% Cl 3p"], [12.7, 24.2, 2, "96% Cl 3p"], [13.0, 22.3, 1, "99% Cl 3p"], [13.5, 25.8, 2, "97% Cl 3p"], [13.7, 72.0, 2, "64% Cl 3p, 33% Co 3d"], [14.2, 68.2, 1, "63% Cl 3p"], [14.5, 121.7, 1, "53% Co 3d, 39% Cl 3p"], [16.0, 177.7, 1, "78% Co 3d"], [16.5, 218.3, 2, "96% Co 3d"], [16.9, 195.7, 2, "86% Co 3d"], [25.1, 16.7, 3, "93% Cl 3s"], [25.5, 18.5, 2, "96% Cl 3s"], [25.8, 16.0, 1, "84% Cl 3s"], [71.5, 114.2, 3, "99% Co 3p", "DFT's"], [76.5, 116.3, 3, "100% Co 3p", "DFT's"], [109.8, 60.1, 1, "99% Co 3s", "DFT's"], [114.5, 60.9, 1, "99% Co 3s", "DFT's"]], "BEB_cross_section_Å²": {"12 eV": 0.0459, "15 eV": 1.54, "20 eV": 4.52, "30 eV": 8.51, "50 eV": 11.9, "70 eV": 12.7, "100 eV": 12.5, "200 eV": 10.2, "500 eV": 6.22, "1000 eV": 3.85}, "its_peak": {"eV": 78, "Å²": 12.7}, "BEB_rate_coefficient_for_Maxwellian_electrons_m³_per_s": {"kT = 2 eV": 1.9e-16, "kT = 3 eV": 2e-15, "kT = 5 eV": 1.5e-14, "kT = 10 eV": 8.4e-14}, "agreement": "Its first level, at 11.45 eV, is within 1% of ωB97M-V's vertical ionisation energy. Its peak is 13% above that on Hartree–Fock's levels, and its rate at kT = 3 eV is 42% above theirs."}, "in_ωB97M-V": {"dipole_moment_D": 0.0, "mean_polarisability_Å³": 12.1}, "atoms_in_ωB97X-D3(BJ)_Å": "Co 0.000 0.000 0.000; Cl 0.428 1.235 -1.622; Cl 1.460 -0.376 1.438; Cl -1.890 -0.856 0.187", "run_times": ["ωB97X-D3(BJ) relaxations of a neutral species, with its vibrations, and its single points in four functionals and with spin–orbit coupling, and its ions at that structure, its Hartree–Fock orbitals and its dipole in small fields, in PySCF (4 atoms): 1,265 s on 4 vCPUs (AMD EPYC).", "ωB97X-D3(BJ) single points of a neutral and its cation, with the neutral's Hartree–Fock orbitals and G0W0 levels, in PySCF (4 atoms): 177 s on 4 vCPUs (AMD EPYC)."]}